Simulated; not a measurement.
{"formula": "SrRh5P3", "space_group": "Cmcm", "property": "Bader charges", "method": {"name": "r²SCAN, with Bader's analysis of the density", "program": "our DFT code", "known_error": "In our tests on over 100 crystals, our DFT code's and VASP's mean charges of an element differed by 0.01 e in the median, and by about 0.3 e at most, in perchlorates, where our DFT code's match a calculation with all the electrons."}, "notes": ["Sites are numbered by element in the order of the structure's list, and are given only where an element's atoms differ by 0.05 e or more.", "A Bader charge is not an oxidation state: in a salt it's usually smaller, and in an alloy it also counts how the atoms share the space.", "Our own script averages the atoms' charges, and gives any maximum of the density on a bond between two like atoms of a non-metal or metalloid to those atoms.", "Electrons between the atoms, as in an electride, count as an atom's unless the density has a maximum there."], "structure": {"cell": {"a": 3.891, "b": 12.095, "c": 12.194}, "sites": [["Sr", "4c", 0, 0.1549, 0.25], ["Rh", "4a", 0, 0, 0], ["Rh", "8f", 0, 0.2078, 0.5729], ["Rh", "8f", 0, 0.4388, 0.14], ["P", "4c", 0, 0.888, 0.25], ["P", "8f", 0, 0.388, 0.5423]], "relaxed_in": "r²SCAN", "starting_structure": "a calculated one from the Alexandria database"}, "values": {"mean_charges_e": {"Sr": 1.45, "Rh": -0.17, "P": -0.21}, "charges_of_unlike_sites_e": {"Rh1": -0.12, "Rh2": -0.18, "Rh3": -0.18, "P1": -0.35, "P2": -0.13}, "mean_basin_volumes_Å3": {"Sr": 17.9, "Rh": 16.1, "P": 15.0}}, "ground_state": {"method": "r²SCAN", "program": "our DFT code", "energy_above_hull_meV_per_atom": 78, "magnetic_order": "none"}, "run_times": {"this_property": ["Our DFT code, r²SCAN single point with Bader charges (18 atoms, 324 k-points): 30 s on 16 vCPUs (Intel Xeon)."]}}